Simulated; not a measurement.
{"formula": "Ta4Sn", "space_group": "C2/m", "property": "plasma frequency and Fermi velocity", "method": {"name": "r²SCAN", "program": "The DFT code and BoltzTraP2 26.3.1", "known_error": "In our tests on 28 metals, its plasma frequencies missed the measured ones by 13% in the median and were mostly too high, most of all in the magnets Fe and FeSn, at 1.7 and 2.6 times the measured."}, "notes": ["BoltzTraP2 interpolated the bands from 4531 irreducible k-points. The sums over the Fermi surface are at 300 K, without spin–orbit coupling. The plasma frequency is Drude's, unscreened. All electrons are taken to have one mean free path λ, which isn't calculated. Correlations that make electrons heavier are left out.", "The remaining notes are on the crystal's structure and ground state.", "r²SCAN puts grey tin, the reference for Sn, about 0.1 eV per atom too far below white tin, the metal (against the real difference in Mehl et al., arXiv:2010.07168). So a metal's formation energy can be about 0.1 eV too high for each Sn atom, as our fit to measured intermetallics also finds, with a wide scatter. That changes its energy above the hull only where elemental Sn is a competing phase."], "values": {"plasma_frequency_eV": 2.86, "rms_fermi_velocity_1e5_m_per_s": 2.65, "resistivity_times_mean_free_path_1e-16_ohm_m2": 17.8, "lowest_plasma_frequency_eV": 2.55, "highest_plasma_frequency_eV": 3.34, "resistivity_times_mean_free_path_along_best_axis_1e-16_ohm_m2": 13.0, "resistivity_times_mean_free_path_along_worst_axis_1e-16_ohm_m2": 23.9}, "structure": {"cell": {"a": 13.611, "b": 4.742, "c": 2.933, "beta": 98.52}, "sites": [["Ta", "4i", 0.2052, 0, 0.8054], ["Ta", "4i", 0.3962, 0, 0.598], ["Sn", "2a", 0, 0, 0]], "relaxed_in": "r²SCAN", "starting_structure": "a calculated one from the Alexandria database"}, "ground_state": {"method": "r²SCAN", "program": "dft", "energy_above_hull_meV_per_atom": 127, "magnetic_order": "none"}, "notes_on_the_results": {"notes": ["The plasma frequency is 3.34 eV along b, 2.61 at 6° from the normal to the ab plane and 2.55 at 6° from a, with a root mean square of 2.86. On their own k-mesh, these sums have 0.83 states per eV and atom at the Fermi level.", "The resistivity times λ is 13.0 × 10⁻¹⁶ Ω m² along b, 20.1 at 7° from c and 23.9 at 7° from the normal to the bc plane, with a harmonic mean of 17.8."]}, "run_times": {"this_property": ["r²SCAN single point with band energies, 4 runs (5 atoms, 480 k-points): from 13 s to 21 s (both of those: bands at 320 k-points) on 4 vCPUs (AMD EPYC), summing to 65 s.", "r²SCAN single point with band energies, 4 runs (5 atoms, 480 k-points): from 11 s (bands at 622 k-points) to 20 s (bands at 2,265 k-points) on 16 vCPUs (AMD EPYC), summing to 60 s.", "BoltzTraP2, band interpolation and Boltzmann transport, 3 runs (5 atoms, 5 bands): from 3 s (226 irreducible k-points) to 12 s (1,691 irreducible k-points) on 4 vCPUs (Intel Xeon), summing to 20 s.", "BoltzTraP2, band interpolation and Boltzmann transport (5 atoms, 5 bands, 4,531 irreducible k-points): 57 s on 32 vCPUs (AMD EPYC).", "Together these used 52 vCPU-minutes."]}}